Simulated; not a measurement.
{"material": "amorphous TiO₂", "defect": "Cu in place of Ti", "method": "These results are calculated by density functional theory, in the hybrid HSE06 unless a key names another functional. The film is modelled by 6 periodic cells, with no surface, which were chosen from 8 for a low energy and a wide gap. First the learned potential PET-MAD-S 1.6 quenched them from the melt at about 50 K/ps, with springs to keep hot anions from pairing. r²SCAN then aged each by keeping whichever of over 100 local disturbances lowered it, and r²SCAN+rVV10 relaxed it to zero stress. Plain r²SCAN then relaxed its atoms once more. Each site is a random Ti atom of a cell. The film only relaxes about the defect, and isn't melted or annealed with it, so an impurity that was there during growth may be bonded otherwise. Our plane-wave PAW DFT code relaxed each charge at fixed volume and spin, first in r²SCAN (500 eV) from distorted starts and from the neighbouring charges' structures, and then in HSE06 (450 eV) from the best of those, at Γ. Spin–orbit coupling and zero-point motion are left out. Charged cells have Kumagai and Oba's correction, and vertical levels that of Gake et al., both in our own code, with the film's dielectric constants from perturbation theory in r²SCAN, at Γ in one to three of its cells.", "known_error": "In our tests, mostly on vacancies, H and main-group guests in oxides and nitrides, a site's thermodynamic level in HSE06 moved by 0.05 eV in VASP at the same structures (root mean square), by 0.2 in a cell four times as large, and by 0.2 with 60% more starts, which moved a mean of six sites by 0.1. Most hardly moved, and a few by 1 eV or more. Those starts moved HSE06's vertical levels by 0.4 eV, and formation energies in both HSE06 and r²SCAN by 0.2, apart from two sites in Si₃N₄. Where we compared them, HSE06's gaps of such cells lay from about 1.5 eV under measured ones (SiO₂ and AlN) to about 1 over (Nb₂O₅), so whether a level near an edge is in a real film's gap isn't settled.", "check_against_measurements": "In HSE06, eleven vertical levels in amorphous oxides were 0.9 eV from measured absorption, photoemission and detrapping energies (root mean square), which misses our bar of 0.6, though an absorption also has the attraction that these leave out. The error in a change was 1.2 eV, against 2.1 for predicting none. HSE06's thermodynamic levels in two silicate glasses failed against redox potentials in melts: under 80% of pairs were in order, and changes were worse than predicting none. A melt compensates each charge and these cells don't, and the errors follow the defect's charge, by about 1 eV for each unit.", "definitions": "A level is the Fermi level at which two relaxed charges are equal in energy, whatever barrier lies between them. A vertical level keeps the atoms of its first charge, and has no attraction between electron and hole. Each method's edges are its own highest filled and lowest empty levels of the same cell with nothing added. They can be tail states, and they and the film's own traps can lie on the miscoordinated atoms that a fast quench leaves. U is the level at which a charge gains an electron less that at which it loses one. It is given only at sites where every carrier is on or beside the defect, and the spin on the Cu changes in both steps with no bond between anions made or broken, so its mean needn't be the difference of the mean levels. A carrier counts as spread if under about half of it lies in a sphere of 15 atoms' volume. So small a cell can't hold a shallow, hydrogen-like state. A state with no unpaired electron is spin-restricted. Each method has its own state of each charge, which is the lowest that it found, except that one with a spread carrier has to be 0.7 eV lower to count, and one with a carrier trapped elsewhere 0.5 eV. Charges that weren't tried can be lower, as the film itself can trap further carriers. A bond is any contact within 0.45 Å of the covalent radii's sum that no third atom bridges at over 80°. Formation energies have the Fermi level at the method's own valence edge, and exchange atoms with fcc Cu and ω-Ti. They leave out what the glass itself gained, where undoing the defect shows a gain. If the Cu held all the change, its formal valence would be the charge plus 4. An atom's spin or share is that in its Voronoi cell.", "charges_tried": ["0", "−1", "−2", "−3"], "site": "3 of 6", "place_angstrom": [9.79, -0.08, 1.13], "bonds_of_the_Ti_that_was_there_in_r2scan": "O at 1.75, O at 1.88, O at 1.93, O at 2.14, O at 2.20, O at 2.22 Å", "the_host_cells_atoms_by_number_of_bonds_in_r2scan": {"O": {"2": 15, "3": 51, "4": 6}, "Ti": {"5": 11, "6": 23, "7": 2}}, "structure_before_relaxing_made_from_the_r2scan_host": {"lattice_angstrom": [[10.487, 0.106, 0.014], [0.114, 10.981, 0.241], [0.017, 0.239, 10.713]], "positions_angstrom": {"O1": [6.76, 10.45, 10.22], "O2": [5.53, 4.83, 2.28], "O3": [4.77, 5.55, 10.15], "O4": [4.25, 8.07, 8.54], "O5": [6.57, 1.28, 1.33], "O6": [2.35, 3.66, 6.35], "O7": [2.44, 10.53, 4.53], "O8": [7.01, 5.62, 9.1], "O9": [0.89, 9.74, 0.11], "O10": [2.96, 9.18, 2.09], "O11": [5.14, 6.14, 7.32], "O12": [2.54, 11.28, 7.85], "O13": [1.26, 11.02, 2.43], "O14": [10.51, 5.24, 1.99], "O15": [5.25, 8.4, 5.93], "O16": [8.03, 5.24, 6.68], "O17": [10.33, 3.77, 10.89], "O18": [1.51, 1.32, -0.18], "O19": [10.34, 4.93, 7.31], "O20": [3.52, 6.74, 1.22], "O21": [10.3, 7.32, 6.8], "O22": [0.78, 2.41, 7.95], "O23": [7.03, 9.34, 4.1], "O24": [3.74, 6.77, 4.85], "O25": [6.07, 3.58, 7.82], "O26": [4.7, 3.18, 0.64], "O27": [0.74, 2.7, 3.22], "O28": [9.84, 6.08, 9.46], "O29": [2.83, 9.12, 6.83], "O30": [0.33, 7.08, 0.6], "O31": [8.21, 10.33, 1.95], "O32": [8.21, 3.77, 2.57], "O33": [4.35, 1.87, 6.59], "O34": [9.52, 1.55, 1.7], "O35": [2.28, 6.34, 6.64], "O36": [9.49, 0.78, 10.05], "O37": [1.32, 7.17, 3.48], "O38": [3.7, 0.89, 0.93], "O39": [1.83, 5.41, 9.43], "O40": [3.73, 10.24, 10.18], "O41": [3.15, 4.97, 3.31], "O42": [10.23, 10.97, 6.58], "O43": [1.46, 1.49, 5.5], "O44": [0.58, 9.13, 5.17], "O45": [6.75, 1.93, 5.93], "O46": [3.51, 2.12, 3.72], "O47": [2.32, 4.02, 0.86], "O48": [6.95, 8.31, 8.52], "O49": [8.75, 9.08, 10.48], "O50": [0.47, 4.95, 4.96], "O51": [6.54, 6.06, 4.81], "O52": [5.69, 9.83, 1.75], "O53": [7.14, 3.56, 0.11], "O54": [5.52, 7.39, 3.0], "O55": [8.14, 7.61, 2.1], "O56": [1.34, 7.93, 8.83], "O57": [5.59, 1.83, 9.49], "O58": [9.43, 2.62, 5.8], "O59": [5.1, 4.12, 5.14], "O60": [5.49, 11.17, 4.68], "O61": [5.88, 7.73, 0.26], "O62": [5.42, 10.62, 7.65], "O63": [3.34, 3.02, 9.01], "O64": [6.24, 2.22, 3.41], "O65": [7.73, 0.83, 7.91], "O66": [9.6, 9.26, 8.29], "O67": [8.37, 7.79, 5.57], "O68": [8.86, 3.25, 8.81], "O69": [8.22, 0.63, 4.18], "O70": [10.38, 9.05, 2.5], "O71": [9.11, 6.4, 3.88], "O72": [7.87, 10.01, 6.6], "Ti73": [10.1, 7.09, 2.41], "Ti74": [6.88, 0.27, 3.06], "Ti75": [0.61, 5.41, 10.81], "Ti76": [2.98, 2.71, 10.76], "Ti77": [8.49, 1.1, 5.98], "Ti78": [5.48, 0.38, 0.22], "Ti79": [4.95, 5.67, 3.89], "Ti80": [7.42, 7.51, 3.91], "Ti81": [9.43, 6.11, 5.74], "Ti82": [3.8, 7.49, 6.71], "Ti83": [4.58, 8.16, 1.65], "Ti84": [1.9, 1.37, 3.67], "Ti85": [1.07, 6.27, 8.04], "Ti86": [3.83, 9.94, 8.34], "Ti87": [7.85, 9.9, 8.75], "Ti88": [0.51, 3.39, 6.18], "Ti89": [2.47, 10.56, 0.81], "Ti90": [1.44, 9.22, 3.44], "Ti91": [6.04, 1.59, 7.64], "Ti92": [1.59, 10.61, 6.23], "Ti93": [5.01, 2.14, 4.78], "Ti94": [0.11, 8.61, 9.93], "Ti95": [6.15, 4.94, 6.49], "Ti96": [5.8, 7.1, 9.22], "Ti97": [2.7, 2.28, 7.46], "Ti98": [3.92, 4.97, 1.14], "Ti99": [6.17, 9.84, 5.77], "Ti100": [9.58, 9.05, 6.4], "Ti101": [9.91, 3.35, 2.09], "Ti102": [5.78, 3.96, 9.72], "Ti103": [6.61, 3.27, 1.87], "Ti104": [2.11, 5.84, 4.5], "Ti105": [8.69, 4.97, 8.52], "Ti106": [7.34, 8.94, 0.95], "Ti107": [10.29, 2.3, 9.58], "Cu108": [9.79, -0.08, 1.13]}}, "gap_in_hse06_ev": 4.27, "gap_in_r2scan_ev": 3.01, "levels": [{"charges": "0/−1", "above_valence_edge_in_hse06_ev": 1.77, "below_conduction_edge_in_hse06_ev": 2.5, "above_valence_edge_in_r2scan_ev": 0.34}, {"charges": "−1/−2", "above_valence_edge_in_hse06_ev": 1.26, "below_conduction_edge_in_hse06_ev": 3.0, "above_valence_edge_in_r2scan_ev": 1.06}, {"charges": "−2/−3", "above_valence_edge_in_hse06_ev": 3.72, "below_conduction_edge_in_hse06_ev": 0.55, "above_valence_edge_in_r2scan_ev": 2.59}, {"charges": "0/−2", "above_valence_edge_in_hse06_ev": 1.51, "below_conduction_edge_in_hse06_ev": 2.75, "above_valence_edge_in_r2scan_ev": 0.7}], "vertical_levels": [{"from_charge": "0", "to_charge": "−1", "above_valence_edge_in_hse06_ev": 4.13, "below_conduction_edge_in_hse06_ev": 0.13}, {"from_charge": "−1", "to_charge": "−2", "above_valence_edge_in_hse06_ev": 2.42, "below_conduction_edge_in_hse06_ev": 1.85}, {"from_charge": "−2", "to_charge": "−1", "above_valence_edge_in_hse06_ev": 0.29, "below_conduction_edge_in_hse06_ev": 3.98}, {"from_charge": "−2", "to_charge": "−3", "above_valence_edge_in_hse06_ev": 4.44, "below_conduction_edge_in_hse06_ev": -0.17, "notes_on_hse06": ["Here it lies within the conduction band."]}, {"from_charge": "−3", "to_charge": "−2", "above_valence_edge_in_hse06_ev": 2.62, "below_conduction_edge_in_hse06_ev": 1.65}], "u_by_charge_in_hse06_ev": {"−2": 2.45}, "states_in_hse06": [{"charge": "0", "unpaired_electrons": 1, "carriers": "on or beside the defect", "lowest_of_the_charges_tried_at_fermi_levels": "below 1.51 eV", "formation_energy_in_r2scan_ev": 9.51, "bonds_of_the_added_Cu": "O at 1.89, O at 1.97, O at 1.98, O at 1.98 Å", "new_bonds_between_anions": ["O5–O31 at 1.42 Å"], "atoms_with_most_spin": [{"atom": "Cu108", "spin": 0.73}], "other_minima": [{"uncorrected_energy_over_this_in_hse06_ev": 0.65, "unpaired_electrons": 3, "carriers": "some trapped elsewhere in the film"}, {"uncorrected_energy_over_this_in_hse06_ev": 0.74, "unpaired_electrons": 1}, {"uncorrected_energy_over_this_in_hse06_ev": 0.87, "unpaired_electrons": 3}, {"uncorrected_energy_over_this_in_hse06_ev": 0.92, "unpaired_electrons": 1}], "unpaired_electrons_tried_in_either_method": [1, 3], "starts": {"HSE06": 7, "r²SCAN": 24}, "largest_force_ev_per_angstrom": 0.009, "relaxed_positions_of_atoms_that_moved_over_0.15_angstrom": {"O1": [6.81, 10.37, 10.04], "O3": [4.79, 5.42, 10.03], "O5": [7.05, 0.7, 1.26], "O8": [7.07, 5.47, 9.18], "O9": [1.2, 9.68, -0.1], "O17": [10.43, 3.94, 10.8], "O27": [0.63, 2.56, 3.04], "O31": [7.98, 10.55, 1.76], "O34": [9.62, 1.66, 0.97], "O36": [9.46, 0.55, 9.4], "O40": [3.95, 10.35, 10.12], "O41": [3.1, 4.93, 3.57], "O48": [7.1, 8.16, 8.56], "O52": [5.67, 9.71, 1.56], "O53": [7.17, 3.41, 0.23], "O64": [6.04, 2.09, 3.1], "O65": [7.69, 1.03, 7.77], "Ti78": [5.3, 0.09, -0.08], "Ti87": [8.33, 10.37, 8.88], "Ti88": [0.46, 3.37, 6.36], "Ti91": [5.97, 1.69, 7.53], "Ti96": [5.95, 7.1, 9.07], "Ti98": [4.03, 4.97, 0.94], "Ti101": [9.9, 3.31, 1.92], "Ti103": [6.6, 3.42, 1.95], "Ti104": [2.07, 5.85, 4.64], "Ti106": [7.28, 8.77, 0.73], "Ti107": [10.16, 2.13, 9.82], "Cu108": [9.8, -0.07, 1.7]}}, {"charge": "−1", "unpaired_electrons": 0, "carriers": "on or beside the defect", "formation_energy_in_r2scan_ev": 9.85, "correction_included_in_hse06_ev": 0.04, "bonds_of_the_added_Cu": "O at 1.80, O at 1.82, O at 1.84, O at 1.85 Å", "unpaired_electrons_tried_in_either_method": [0, 2], "starts": {"HSE06": 1, "r²SCAN": 21}, "largest_force_ev_per_angstrom": 0.035, "relaxed_positions_of_atoms_that_moved_over_0.15_angstrom": {"O9": [1.17, 9.63, -0.1], "O20": [3.62, 6.73, 1.39], "O27": [0.63, 2.51, 3.07], "O32": [8.19, 3.52, 2.45], "O34": [9.63, 1.47, 1.05], "O36": [9.47, 0.48, 9.35], "O40": [3.9, 10.35, 10.19], "O41": [3.09, 4.93, 3.57], "O48": [7.06, 8.44, 8.61], "O65": [7.66, 0.93, 7.81], "O70": [10.37, 9.13, 2.67], "Ti87": [8.15, 10.2, 8.82], "Ti88": [0.45, 3.33, 6.36], "Ti96": [5.97, 7.25, 9.17], "Ti98": [3.99, 5.01, 1.0], "Ti101": [9.88, 3.19, 1.91], "Ti107": [10.16, 1.99, 9.72], "Cu108": [9.85, -0.17, 1.81]}}, {"charge": "−2", "unpaired_electrons": 1, "carriers": "on or beside the defect", "lowest_of_the_charges_tried_at_fermi_levels": "above 1.51 eV and below 3.72 eV", "formation_energy_in_r2scan_ev": 10.91, "correction_included_in_hse06_ev": 0.13, "bonds_of_the_added_Cu": "O at 1.88, O at 1.92, O at 1.96, O at 1.98 Å", "atoms_with_most_spin": [{"atom": "Cu108", "spin": 0.72}], "other_minima": [{"uncorrected_energy_over_this_in_hse06_ev": 0.18, "unpaired_electrons": 1}], "unpaired_electrons_tried_in_either_method": [1], "starts": {"HSE06": 2, "r²SCAN": 17}, "largest_force_ev_per_angstrom": 0.011, "relaxed_positions_of_atoms_that_moved_over_0.15_angstrom": {"O9": [1.16, 9.66, -0.1], "O17": [10.42, 3.89, 10.77], "O20": [3.59, 6.71, 1.36], "O27": [0.63, 2.51, 2.99], "O32": [8.19, 3.55, 2.44], "O34": [9.58, 1.59, 0.94], "O36": [9.45, 0.49, 9.34], "O40": [3.89, 10.37, 10.17], "O41": [3.11, 4.91, 3.56], "O48": [7.06, 8.44, 8.61], "O65": [7.64, 0.94, 7.81], "Ti87": [8.15, 10.22, 8.83], "Ti88": [0.44, 3.32, 6.34], "Ti96": [5.97, 7.25, 9.17], "Ti98": [4.01, 5.0, 0.99], "Ti101": [9.88, 3.24, 1.85], "Ti104": [2.1, 5.82, 4.65], "Ti107": [10.11, 2.02, 9.77], "Cu108": [9.82, -0.13, 1.75]}}, {"charge": "−3", "unpaired_electrons": 0, "carriers": "on or beside the defect", "lowest_of_the_charges_tried_at_fermi_levels": "above 3.72 eV", "formation_energy_in_r2scan_ev": 13.49, "correction_included_in_hse06_ev": 0.32, "bonds_of_the_added_Cu": "O at 1.93, O at 2.01, O at 2.03, O at 2.38 Å", "unpaired_electrons_tried_in_either_method": [0, 2], "starts": {"HSE06": 2, "r²SCAN": 15}, "largest_force_ev_per_angstrom": 0.03, "relaxed_positions_of_atoms_that_moved_over_0.15_angstrom": {"O2": [5.39, 4.77, 2.22], "O3": [4.89, 5.48, 10.01], "O5": [6.4, 1.25, 1.3], "O6": [2.21, 3.63, 6.4], "O8": [7.43, 5.87, 9.21], "O9": [1.09, 9.65, -0.04], "O11": [5.42, 6.21, 7.34], "O15": [5.4, 8.4, 5.95], "O17": [10.08, 4.42, 10.61], "O19": [10.41, 4.98, 7.67], "O27": [0.57, 2.53, 2.96], "O28": [10.13, 6.62, 9.51], "O29": [3.0, 9.12, 6.77], "O30": [0.49, 7.23, 0.81], "O32": [8.15, 3.67, 2.38], "O34": [9.55, 1.93, 0.79], "O35": [2.42, 6.34, 6.76], "O36": [9.4, 0.46, 9.38], "O37": [1.37, 7.09, 3.66], "O39": [2.03, 5.69, 9.56], "O40": [3.88, 10.31, 10.18], "O41": [3.08, 4.86, 3.67], "O44": [0.7, 9.08, 5.32], "O48": [7.06, 8.53, 8.58], "O50": [0.4, 4.98, 5.2], "O56": [1.47, 8.16, 8.75], "O65": [7.62, 0.93, 7.82], "O70": [10.43, 8.96, 2.8], "Ti73": [10.17, 7.07, 2.58], "Ti75": [0.78, 5.69, 10.91], "Ti78": [5.35, 0.26, 0.15], "Ti82": [3.94, 7.54, 6.75], "Ti85": [1.17, 6.48, 8.17], "Ti87": [8.12, 10.22, 8.86], "Ti88": [0.36, 3.44, 6.53], "Ti89": [2.33, 10.51, 0.91], "Ti90": [1.52, 9.08, 3.54], "Ti96": [6.11, 7.23, 9.16], "Ti98": [3.98, 4.98, 0.85], "Ti101": [9.84, 3.41, 1.82], "Ti102": [5.68, 3.76, 9.67], "Ti103": [6.48, 3.21, 1.79], "Ti104": [2.12, 5.78, 4.8], "Ti105": [8.99, 4.95, 9.03], "Ti106": [7.47, 9.04, 1.0], "Ti107": [10.06, 2.0, 9.68], "Cu108": [9.78, 0.14, 1.73]}}]}